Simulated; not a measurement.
{"formula": "CsAlP2Se7", "space_group": "C2", "property": "band gap", "method": {"name": "HSE06, without phonons or spin–orbit coupling, but for the values that name the coupling", "program": "dft", "known_error": "In our tests on 150 semiconductors to which it gave 1 to 4 eV, HSE06 missed the measured gap by 0.3 eV on average, and was up to about 1 eV too narrow in ionic ones."}, "structure": {"cell": {"a": 9.105, "b": 10.095, "c": 6.937, "beta": 97.73}, "sites": [["Cs", "2a", 0, 0, 0], ["Al", "2b", 0, 0.5824, 0.5], ["P", "4c", 0.2008, 0.2327, 0.575], ["Se", "2b", 0, 0.0947, 0.5], ["Se", "4c", 0.141, 0.4101, 0.726], ["Se", "4c", 0.156, 0.6063, 0.2229], ["Se", "4c", 0.1806, 0.7544, 0.6771]], "relaxed_in": "r²SCAN+rVV10", "starting_structure": "a calculated one from the Open Quantum Materials Database"}, "values": {"band_gap_eV": 2.43, "gap_type": "direct", "valence_top_at": "Γ", "conduction_bottom_at": "Γ", "least_direct_gap_eV": 2.43, "band_gap_with_spin_orbit_eV": 2.41}, "ground_state": {"method": "r²SCAN+rVV10", "program": "dft", "energy_above_hull_meV_per_atom": 0, "band_gap_eV": 1.86, "magnetic_order": "none"}, "notes_on_the_results": {"notes": ["The gap with spin–orbit coupling is HSE06's, less the 0.02 eV that the coupling takes from the gap in r²SCAN on this structure."]}, "run_times": {"this_property": ["HSE06 single point with band energies (11 atoms, 45 k-points, bands at 6 k-points): 53 s on 16 vCPUs (Intel Xeon).", "r²SCAN single point, 2 runs (11 atoms): 21 s (36 k-points) and 49 s (128 k-points) on 4 vCPUs (Intel Xeon).", "r²SCAN single point with band energies (11 atoms, 36 k-points, bands at 72 k-points): 28 s on 16 vCPUs (Intel Xeon).", "r²SCAN single point with band energies (11 atoms, 36 k-points, bands at 5 k-points): 19 s on 4 vCPUs (Intel Xeon).", "r²SCAN+SOC single point with band energies (11 atoms, 36 k-points, with a search for the band edges over many further k-points): 85 s on 16 vCPUs (Intel Xeon).", "Together these used 50 vCPU-minutes.", "Of these, the runs added for a study of the band edges with spin–orbit coupling (methods run: r²SCAN, r²SCAN+SOC) used 36 vCPU-minutes.", "A calculation may also rest on runs that weren't added for it."]}}